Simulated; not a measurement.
{"formula": "K2Tb2ZrS6", "space_group": "C2/m", "property": "refractive index and optical absorption", "method": {"name": "r²SCAN+rVV10 by independent particles, moved to HSE06's gap, without excitons, local fields, phonons or spin–orbit coupling", "program": "our DFT code", "known_error": "We have no test with 4f electrons held in the core, and in our tests on 54 other crystals with direct gaps over 1.2 eV, it missed the refractive index measured below the gap by 3% on average."}, "notes": ["The 4f electrons of Tb are held in the core, so every transition from or to them is missing, and the real crystal can absorb light below these onsets.", "The onsets share the error of HSE06's gap. In our tests on six semiconductors with 4f electrons in the core, HSE06's gap was narrower than the measured one, mostly an edge of absorption, by 0.35 eV on average and by up to 0.6.", "Coordinates of k are in the reciprocal axes of the conventional cell.", "The remaining notes are on the crystal's structure and ground state.", "Tb is calculated as trivalent, with its 4f electrons held in the core, so their moment and levels are left out. Its PAW file is pslibrary's, regenerated with an added f projector that was set by agreement with VASP.", "The gap in r²SCAN+rVV10 is usually too narrow, but the 4f levels that are left out, above all Pr's and Tb's, can really lie inside a wide gap, and make the real one narrower still."], "structure": {"cell": {"a": 6.803, "b": 11.691, "c": 7.74, "beta": 107.39}, "sites": [["K", "4g", 0, 0.1704, 0], ["Tb", "4h", 0, 0.3337, 0.5], ["Zr", "2c", 0, 0, 0.5], ["S", "4i", 0.2472, 0, 0.3026], ["S", "8j", 0.2259, 0.1585, 0.6984]], "relaxed_in": "r²SCAN+rVV10", "starting_structure": "a calculated one from the Alexandria database"}, "values": {"refractive_index_at_long_wavelengths": 2.25, "electronic_permittivity": 5.08, "refractive_index_at_589_nm": 2.4, "refractive_index_at_589_nm_by_polarisation": {"perpendicular to the ab plane": 2.24, "along a": 2.48, "along b": 2.49}, "birefringence_at_long_wavelengths": 0.184, "birefringence_at_589_nm": 0.249, "abbe_number": 10, "onset_of_direct_absorption_at_1_per_μm_eV": 3.44, "onset_above_band_gap_eV": 0.67, "onset_of_direct_absorption_at_10_per_μm_eV": 3.56, "direct_absorption_at_589_nm_per_μm": 0, "efficiency_of_an_ideal_solar_cell_0.5_μm_thick_by_direct_absorption_percent": 1.4}, "ground_state": {"method": "r²SCAN+rVV10", "program": "our DFT code", "energy_above_hull_meV_per_atom": 0, "magnetic_order_without_4f_moments": "none"}, "notes_on_the_results": {"notes": ["Every transition is moved up by 0.62 eV, which makes the least direct gap 3.10 eV, as in HSE06. The band gap in HSE06 is 2.78 eV, and without phonons nothing is absorbed between the two.", "The transition across r²SCAN+rVV10's least direct gap, at the zone-boundary point k = (0, 1, 0), is forbidden or nearly so: its Kane energy 2|p|²/m is under 0.01 eV. The first transition at that point whose mean Kane energy is 1 eV or more lies 0.42 eV higher.", "Direct absorption that is under 1 per μm, but can still matter in a thick piece, begins at the least direct gap of 3.10 eV.", "The polarisations' onsets lie close together: their spread, from where one reaches 1 per μm to where all do, is 0.05 eV.", "Up to 10 eV, the mean ε₂, smoothed by 0.1 eV, has peaks of 10 at 3.8 eV, 4.6 at 5.0 eV and 7.1 at 7.1 eV.", "Sunlight (AM1.5G) offers 3.3 mA/cm² above the band gap of 2.78 eV, of which a film 500 nm thick on a mirror, with no reflection at its front, absorbs 0.6 by direct transitions. With only the radiative loss of a perfect absorber with that gap, a film's efficiency would be 1.4%. With so indirect a gap a real film also absorbs with a phonon's help, as silicon does, and could be far more efficient."]}, "run_times": {"this_property": ["Our DFT code, HSE06 single point with band energies (11 atoms, 36 k-points, bands at 3 k-points): 1.7 min on 16 vCPUs (Intel Xeon).", "Our DFT code, r²SCAN+rVV10 single point with independent-particle optics (11 atoms, 63 k-points, 113 bands, k·p interpolation between the k-points): 90 s on 4 vCPUs (Intel Xeon).", "Our DFT code, r²SCAN+rVV10 single point with independent-particle optics (11 atoms, 63 k-points, 1 k-point for the optics, 36 empty bands): 57 s on 4 vCPUs (Intel Xeon).", "Together these used 37 vCPU-minutes."]}}